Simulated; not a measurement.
{"conductor": "Au (fcc)", "space_group": "Fm-3m (225)", "shape": "a free-standing wire along [100]", "atoms_in_the_bare_cut's_repeat": "Au4", "nominal_diameter_nm_at_r²SCAN's_lattice": 0.47, "series": ["The wires of Au (fcc) along [100]"], "about": "The ballistic conductance counts the channels that are open along the current, with the atoms at rest. It's the most that this perfect periodic structure could pass, with ideal contacts, and isn't a resistivity: a real line conducts far less once it's longer than a mean free path, and roughness can scatter its surface's states most.", "method": "Plane-wave PAW DFT in VASP, in r²SCAN, PBEsol, RPBE and PBEsol+SOC, at 450 eV, with the datasets Au, about 11 Å of vacuum and no dipole correction. The structure is r²SCAN's, and in PBEsol and RPBE it's scaled evenly to that method's own bulk volume, without being relaxed again. PBEsol+SOC adds spin–orbit coupling to PBEsol's converged potential, without further self-consistency. The self-consistent run, which gives the work function, has a Gaussian smearing of 0.06 eV, and k-points that span 60 Å or more. In its fixed potential we took the bands and their slopes at 79 k-points in r²SCAN, on a mesh that is 10 times as fine near the Fermi level. Our own script then continued each level linearly across its cell of that mesh, found the chemical potential at 300 K, and averaged the number of open channels over the electrons' energies. The bulk's values are calculated likewise, along the same direction. The nominal diameter and cross-section are those of a cylinder that holds the conductor's atoms at the bulk's mean volume for an atom. The excess energy is at 0 K, over as much of the bulk crystal as its atoms make. 1 fΩ m² is 10⁻¹⁵ Ω m², and one quantum is 77.5 µS.", "structure_found_by": "Of the round cuts of about this diameter through the crystal, we took the one that breaks the fewest bonds for its girth, by a count of bonds and not by DFT. It keeps r²SCAN's bulk lattice along its axis, in the shortest repeat. PBEsol relaxed all its atoms, both as cut and from a shaken start with no symmetry. The shaken one ended no lower, to within 4 meV, so r²SCAN then relaxed the other. Longer repeats and other packings weren't searched, so it needn't be the lowest form, and a real wire might reconstruct or break up. r²SCAN's relaxation has 0.1 eV of smearing, and k-points that span 40 Å or more. With those it also tried a start with parallel moments and one with mixed signs. No moment of 0.1 μB stayed that lowers the cell by 3 meV, so the final runs start with no spin. r²SCAN was also searched again with its final run's settings, from parallel and mixed moments, and the lowest settled state is taken if it's over 3 meV lower, in that method alone and with no further relaxation.", "tests": "Our sums gave free electrons' exact conductance within 1% in one, two and three dimensions, but they can miscount at a node or a small gap, usually upwards, unless the mesh there is very fine. Several metals' bulk conductances are within about 1% of those that a second code, our DFT code, gave by another method, and CoSi's and CuAl2's within 3%. A finer mesh moved most tested bulks' by at most about 1%. In six wires, of Cu, Ru, Mo, NiAl, CoSi and NbAs, a cutoff of 600 eV, 5 Å more vacuum or denser k-points in the self-consistent run moved r²SCAN's conductance by at most 1.3%, its excess energy by 0.2% and its work function by 0.09 eV (2%). Two other settings matter more. ", "lab_check": "The conductance hasn't been checked against measurements. The work functions missed our check, on 24 clean faces of ten elements, in films of 1.5 nm or more, against Derry, Kern and Worth's recommended values (as arXiv:1902.07811 quotes them). On average r²SCAN's were 0.28 eV (5.9%) off, PBEsol's 0.20 eV (4.2%) and RPBE's 0.41 eV (8.7%), mostly too low, where our mark was 5%. Their changes between faces were 38 to 43% off, against a mark of 35%, though about 89% had the right sign.", "results": {"r²SCAN": {"ballistic_conductance_along": {"[100]": {"in_quanta_of_2e2_over_h": 3.0, "per_area_of_the_cross_section_per_fOhm_m2": 1.36, "the_bulk's_per_fOhm_m2": 0.867, "over_the_bulk's": 1.57, "quanta_with_the_chemical_potential_shifted_by_eV": {"-0.2": 2.95, "-0.1": 3.0, "+0.1": 3.0, "+0.2": 3.04}, "conductivity_over_the_bulk's_if_all_states_had_one_lifetime": 0.992}}, "density_of_states_at_the_chemical_potential_per_eV_and_atom_of_the_conductor": 0.63, "the_bulk's_density_of_states": 0.27, "work_function_eV": 5.18, "excess_energy_eV_per_atom": 1.345, "excess_energy_per_nominal_surface_J_m2": 1.43}, "PBEsol": {"lengths_scaled_by": 0.9891, "ballistic_conductance_along": {"[100]": {"in_quanta_of_2e2_over_h": 3.0, "per_area_of_the_cross_section_per_fOhm_m2": 1.4, "the_bulk's_per_fOhm_m2": 0.883, "over_the_bulk's": 1.58, "quanta_with_the_chemical_potential_shifted_by_eV": {"-0.2": 2.94, "-0.1": 3.0, "+0.1": 3.0, "+0.2": 3.07}, "conductivity_over_the_bulk's_if_all_states_had_one_lifetime": 0.998}}, "density_of_states_at_the_chemical_potential_per_eV_and_atom_of_the_conductor": 0.657, "the_bulk's_density_of_states": 0.284, "work_function_eV": 5.26, "excess_energy_eV_per_atom": 1.443, "excess_energy_per_nominal_surface_J_m2": 1.56}, "RPBE": {"lengths_scaled_by": 1.0173, "ballistic_conductance_along": {"[100]": {"in_quanta_of_2e2_over_h": 3.0, "per_area_of_the_cross_section_per_fOhm_m2": 1.32, "the_bulk's_per_fOhm_m2": 0.839, "over_the_bulk's": 1.57, "quanta_with_the_chemical_potential_shifted_by_eV": {"-0.2": 2.94, "-0.1": 2.99, "+0.1": 3.0, "+0.2": 3.02}, "conductivity_over_the_bulk's_if_all_states_had_one_lifetime": 0.99}}, "density_of_states_at_the_chemical_potential_per_eV_and_atom_of_the_conductor": 0.693, "the_bulk's_density_of_states": 0.295, "work_function_eV": 5.03, "excess_energy_eV_per_atom": 0.903, "excess_energy_per_nominal_surface_J_m2": 0.93}, "PBEsol+SOC": {"lengths_scaled_by": 0.9891, "ballistic_conductance_along": {"[100]": {"in_quanta_of_2e2_over_h": 3.0, "per_area_of_the_cross_section_per_fOhm_m2": 1.39, "the_bulk's_per_fOhm_m2": 0.883, "over_the_bulk's": 1.58, "quanta_with_the_chemical_potential_shifted_by_eV": {"-0.2": 2.26, "-0.1": 2.94, "+0.1": 3.0, "+0.2": 3.02}, "conductivity_over_the_bulk's_if_all_states_had_one_lifetime": 1.01}}, "density_of_states_at_the_chemical_potential_per_eV_and_atom_of_the_conductor": 0.752, "the_bulk's_density_of_states": 0.3}}, "agreement_on_the_conductance_per_area": {"[100]": {"range_across_methods_as_percent_of_their_mean": 6, "it_is": "above the bulk's in every method"}}, "inside_the_wire": {"about": "In r²SCAN. The shares of the conductance along [100] weigh each state by its projections on the atoms' spheres, which favour d orbitals.", "a_bond_joins_atoms_of_the_ideal_cut_within_A": 3.5, "percent_of_the_bulk's_bonds_lost": 58, "mean_change_in_a_bond's_length_percent": -4.2, "widest_distance_across_between_nuclei_A": 2.7, "percent_of_atoms_that_lost_a_bond": 100, "percent_of_the_conductance_on_those": 100}, "structure_in_r²SCAN": {"repeat_A": [[4.1272, 0.0, 0.0]], "currents'_directions": {"[100]": [1.0, 0.0, 0.0]}, "atoms_A": [["Au", 0.0, 2.119, 6.019], ["Au", 2.064, 3.475, 7.375], ["Au", 2.064, 3.475, 4.663], ["Au", 0.0, 4.831, 6.019]]}, "run_times": ["r²SCAN relaxation of a bulk crystal, in VASP, 2 runs (1 atoms): 11 to 29 s each on 16 vCPUs (AMD EPYC, Intel Xeon).", "r²SCAN bands of a bulk crystal, in VASP (1 atoms): 140 s on 16 vCPUs (AMD EPYC).", "PBEsol relaxation of a bulk crystal, in VASP, 2 runs (1 atoms): 5 to 12 s each on 16 vCPUs (AMD EPYC).", "PBEsol bands of a bulk crystal, in VASP (1 atoms): 50 s on 16 vCPUs (AMD EPYC).", "RPBE relaxation of a bulk crystal, in VASP, 2 runs (1 atoms): 8 to 11 s each on 16 vCPUs (AMD EPYC).", "RPBE bands of a bulk crystal, in VASP (1 atoms): 76 s on 16 vCPUs (Intel Xeon).", "PBEsol bands with spin–orbit coupling of a bulk crystal, in VASP (1 atoms): 169 s on 16 vCPUs (Intel Xeon).", "PBEsol relaxation of a wire, in VASP, 2 runs (4 atoms): 21 to 66 s each on 16 vCPUs (AMD EPYC, Intel Xeon).", "r²SCAN relaxation of a wire, in VASP (4 atoms): 38 s on 16 vCPUs (Intel Xeon).", "r²SCAN single point of a wire, in VASP, 4 runs (4 atoms): 48 to 163 s each on 16 vCPUs (AMD EPYC, Intel Xeon).", "r²SCAN bands of a wire, in VASP (4 atoms): 248 s on 16 vCPUs (Intel Xeon).", "r²SCAN single point of a bulk crystal, in VASP (1 atoms): 58 s on 16 vCPUs (AMD EPYC).", "PBEsol bands of a wire, in VASP (4 atoms): 85 s on 16 vCPUs (AMD EPYC).", "PBEsol single point of a bulk crystal, in VASP (1 atoms): 14 s on 16 vCPUs (AMD EPYC).", "RPBE bands of a wire, in VASP (4 atoms): 112 s on 16 vCPUs (AMD EPYC).", "RPBE single point of a bulk crystal, in VASP (1 atoms): 17 s on 16 vCPUs (Intel Xeon).", "PBEsol bands with spin–orbit coupling of a wire, in VASP (4 atoms): 324 s on 16 vCPUs (AMD EPYC)."]}